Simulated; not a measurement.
{"series": "Metals through graphene with a six-atom hole (one ring) whose 6 rim atoms are replaced by O", "what_changes": "the metal", "about": "These values are gathered from the members' own records, and the series may have further members that aren't given here. A pair of members is compared in the methods that have both. The methods disagree on it if two put it in opposite orders, each by more than any stated margin, and it's otherwise too close to tell if one is within that margin. Signs are counted likewise. A percentage is null where the mean size is within the margin. Agreement between methods doesn't show that they're right.", "quantities": [{"quantity": "the barrier for one neutral atom to pass through, from where it lands on the upper face (0 where it falls into the opening; a low one can hide a deep trap, as it leaves out the energy to get away), in eV", "methods_and_checks": ["Plane-wave PAW DFT in our DFT code, on a neutral, free-standing sheet. r²SCAN+rVV10 (in TaS₂ and NbS₂, rev-vdW-DF2) relaxed the minima and paths, which the learned potential PET-MAD-S 1.6 proposed, and the other functionals are single points at its structures. The barriers are unchecked, as we found no measured one for a metal's passage through a known opening. Against related measurements, mostly on supported sheets or bulk crystals, r²SCAN+rVV10 missed two of our marks. Taking a top under the free atom's energy plus 0.3 eV as passable, it gave 4 of 5 reported outcomes (3 of them inferred with DFT's help), but not the only one that was blocked, Au at bilayer silica. For K on graphene it gave a binding 46% (0.46 eV) stronger, and a height just over 7% lower, than those on graphite, against marks of 25% and 7%. It met our marks on 6 bond lengths in graphene's holes (1.2% off on average; 4 are EXAFS fits of N-doped carbon powders) and on adatoms' sites and magnetism (5 of 6 right, but not Co's site). The search can miss a lower path or minimum. A second one, with other random starts and twice the effort, moved 5 of 58 random cases' barriers by over 0.1 eV: one down by 0.4 eV (53%), and four up by 8 to 14%. Another learned potential led DFT to a barrier over 0.1 eV lower in 2 of 27 (by 4 to 5%), and to such a deeper minimum in 1 of 28 (by 7% of its binding). Cells about twice as large moved 10 barriers by 0.05 eV on average (1.5% of their mean, but 45% of the smallest), and their binding energies by up to 7%, though the cases that depend most on the k-mesh weren't among them. In 4 cases VASP, on the same structures, differed by up to 0.02 eV in the barrier (at most 8%) and up to 0.13 eV in the binding energy (29% of that one)."], "members": [{"member": "Li", "note": "From above the atom relaxes as far as it does from below, so no barrier was found on the way in. What holds it back is the depth of its minimum. In r²SCAN+rVV10 the opening holds the atom 0.6 eV more tightly than the perfect sheet does, so getting away costs more than passing.", "r²SCAN+rVV10": 0.0}, {"member": "Na", "note": "From above the atom relaxes as far as it does from below, so no barrier was found on the way in. What holds it back is the depth of its minimum. In r²SCAN+rVV10 the opening holds the atom 1.0 eV more tightly than the perfect sheet does, so getting away costs more than passing.", "r²SCAN+rVV10": 0.0}, {"member": "Mg", "r²SCAN+rVV10": 0.26, "HSE06+rVV10": 0.42, "rev-vdW-DF2": 0.3, "RPBE": 0.52}, {"member": "Al", "note": "From above the atom relaxes as far as it does from below, so no barrier was found on the way in. What holds it back is the depth of its minimum.", "r²SCAN+rVV10": 0.0}, {"member": "K", "note": "From above the atom relaxes as far as it does from below, so no barrier was found on the way in. What holds it back is the depth of its minimum. In r²SCAN+rVV10 the opening holds the atom 1.0 eV more tightly than the perfect sheet does, so getting away costs more than passing.", "r²SCAN+rVV10": 0.0}, {"member": "Ca", "note": "From above the atom relaxes as far as it does from below, so no barrier was found on the way in. What holds it back is the depth of its minimum. In r²SCAN+rVV10 the opening holds the atom 1.0 eV more tightly than the perfect sheet does, so getting away costs more than passing.", "r²SCAN+rVV10": 0.0}, {"member": "Sc", "note": "From above the atom relaxes as far as it does from below, so no barrier was found on the way in. What holds it back is the depth of its minimum. In r²SCAN+rVV10 the opening holds the atom 0.5 eV more tightly than the perfect sheet does, so getting away costs more than passing.", "r²SCAN+rVV10": 0.0}, {"member": "Ti", "note": "From above the atom relaxes as far as it does from below, so no barrier was found on the way in. What holds it back is the depth of its minimum.", "r²SCAN+rVV10": 0.0}, {"member": "V", "note": "From above the atom relaxes as far as it does from below, so no barrier was found on the way in. What holds it back is the depth of its minimum. In r²SCAN+rVV10 the opening holds the atom 2.0 eV more tightly than the perfect sheet does, so getting away costs more than passing.", "r²SCAN+rVV10": 0.0}, {"member": "Cr", "note": "From above the atom relaxes as far as it does from below, so no barrier was found on the way in. What holds it back is the depth of its minimum. In r²SCAN+rVV10 the opening holds the atom 1.0 eV more tightly than the perfect sheet does, so getting away costs more than passing.", "r²SCAN+rVV10": 0.0}, {"member": "Mn", "r²SCAN+rVV10": 1.1, "HSE06+rVV10": 1.13, "rev-vdW-DF2": 1.07, "RPBE": 1.05}, {"member": "Fe", "note": "From above the atom relaxes as far as it does from below, so no barrier was found on the way in. What holds it back is the depth of its minimum. Another drop stopped further out, at a height of 0.8 Å and 0.9 eV higher in r²SCAN+rVV10, and the hop in from there wasn't climbed. In r²SCAN+rVV10 the opening holds the atom 0.7 eV more tightly than the perfect sheet does, so getting away costs more than passing.", "r²SCAN+rVV10": 0.0}, {"member": "Co", "note": "In r²SCAN+rVV10 the cell's moment is 3 μB at the upper landing and 1 at the top, so the barrier assumes that the spin changes freely on the way.", "r²SCAN+rVV10": 1.19, "HSE06+rVV10": 1.41, "rev-vdW-DF2": 0.82, "RPBE": 1.08}, {"member": "Ni", "note": "In r²SCAN+rVV10 the cell's moment is 0 μB at the upper landing and 2 at the top, so the barrier assumes that the spin changes freely on the way. The program couldn't confirm that the top is a first-order saddle.", "r²SCAN+rVV10": 1.03, "HSE06+rVV10": 0.66, "rev-vdW-DF2": 1.41, "RPBE": 1.26}, {"member": "Cu", "r²SCAN+rVV10": 0.43, "HSE06+rVV10": 0.26, "rev-vdW-DF2": 0.36, "RPBE": 0.46}, {"member": "Zn", "r²SCAN+rVV10": 0.45, "HSE06+rVV10": 0.49, "rev-vdW-DF2": 0.54, "RPBE": 0.84}, {"member": "Ga", "note": "From above the atom relaxes as far as it does from below, so no barrier was found on the way in. What holds it back is the depth of its minimum.", "r²SCAN+rVV10": 0.0}, {"member": "Sr", "note": "From above the atom relaxes as far as it does from below, so no barrier was found on the way in. What holds it back is the depth of its minimum. In r²SCAN+rVV10 the opening holds the atom 1.3 eV more tightly than the perfect sheet does, so getting away costs more than passing.", "r²SCAN+rVV10": 0.0}, {"member": "Y", "note": "From above the atom relaxes as far as it does from below, so no barrier was found on the way in. What holds it back is the depth of its minimum. In r²SCAN+rVV10 the opening holds the atom 0.8 eV more tightly than the perfect sheet does, so getting away costs more than passing.", "r²SCAN+rVV10": 0.0}, {"member": "Zr", "note": "From above the atom relaxes as far as it does from below, so no barrier was found on the way in. What holds it back is the depth of its minimum. Another drop stopped further out, at a height of 1.9 Å and 0.9 eV higher in r²SCAN+rVV10, and the hop in from there wasn't climbed. In r²SCAN+rVV10 the opening holds the atom 3.4 eV more tightly than the perfect sheet does, so getting away costs more than passing.", "r²SCAN+rVV10": 0.0}, {"member": "Nb", "note": "From above the atom relaxes as far as it does from below, so no barrier was found on the way in. What holds it back is the depth of its minimum. Another drop stopped further out, at a height of 2.1 Å and 0.8 eV higher in r²SCAN+rVV10, and the hop in from there wasn't climbed. In r²SCAN+rVV10 the opening holds the atom 0.4 eV more tightly than the perfect sheet does, so getting away costs more than passing.", "r²SCAN+rVV10": 0.0}, {"member": "Mo", "r²SCAN+rVV10": 0.1, "HSE06+rVV10": 0.13, "rev-vdW-DF2": 0.05, "RPBE": 0.26}, {"member": "Ru", "note": "From above the atom relaxes as far as it does from below, so no barrier was found on the way in. What holds it back is the depth of its minimum. Another drop stopped further out, at a height of 1.6 Å and 1.2 eV higher in r²SCAN+rVV10, and the hop in from there wasn't climbed.", "r²SCAN+rVV10": 0.0}, {"member": "Rh", "r²SCAN+rVV10": 1.55, "HSE06+rVV10": 1.55, "rev-vdW-DF2": 1.7, "RPBE": 1.63}, {"member": "Pd", "r²SCAN+rVV10": 1.12, "HSE06+rVV10": 1.05, "rev-vdW-DF2": 1.1, "RPBE": 0.99}, {"member": "Ag", "r²SCAN+rVV10": 0.1, "HSE06+rVV10": 0.21, "rev-vdW-DF2": 0.17, "RPBE": 0.36}, {"member": "Cd", "r²SCAN+rVV10": 0.63, "rev-vdW-DF2": 0.75, "RPBE": 1.15}, {"member": "In", "note": "In r²SCAN+rVV10 the opening holds the atom 0.3 eV more tightly than the perfect sheet does, so getting away costs more than passing.", "r²SCAN+rVV10": 0.01, "HSE06+rVV10": 0.0, "rev-vdW-DF2": 0.01, "RPBE": 0.04}, {"member": "Sn", "note": "From above the atom relaxes as far as it does from below, so no barrier was found on the way in. What holds it back is the depth of its minimum. Another drop stopped further out, at a height of 2.5 Å and 0.2 eV higher in r²SCAN+rVV10, and the hop in from there wasn't climbed.", "r²SCAN+rVV10": 0.0}, {"member": "Sb", "note": "In r²SCAN+rVV10 the cell's moment is 3 μB at the upper landing and 1 at the top, so the barrier assumes that the spin changes freely on the way.", "r²SCAN+rVV10": 1.3, "HSE06+rVV10": 1.54, "rev-vdW-DF2": 1.1, "RPBE": 1.35}, {"member": "Cs", "note": "In r²SCAN+rVV10 the opening holds the atom 0.6 eV more tightly than the perfect sheet does, so getting away costs more than passing.", "r²SCAN+rVV10": 0.33, "HSE06+rVV10": 0.25, "rev-vdW-DF2": 0.35, "RPBE": 0.55}, {"member": "Hf", "note": "From above the atom relaxes as far as it does from below, so no barrier was found on the way in. What holds it back is the depth of its minimum. Another drop stopped further out, at a height of 2.0 Å and 0.3 eV higher in r²SCAN+rVV10, and the hop in from there wasn't climbed. In r²SCAN+rVV10 the opening holds the atom 3.9 eV more tightly than the perfect sheet does, so getting away costs more than passing.", "r²SCAN+rVV10": 0.0}, {"member": "W", "note": "In r²SCAN+rVV10 the cell's moment is 4 μB at the upper landing and 5 at the top, so the barrier assumes that the spin changes freely on the way.", "r²SCAN+rVV10": 0.99, "HSE06+rVV10": 1.15, "rev-vdW-DF2": 1.16, "RPBE": 1.32}, {"member": "Re", "r²SCAN+rVV10": 0.3, "HSE06+rVV10": 0.57, "rev-vdW-DF2": 0.52, "RPBE": 0.87}, {"member": "Ir", "note": "A trap lies on the path, out of which the atom has to climb about 2.3 eV in r²SCAN+rVV10, more than the barrier from above. In r²SCAN+rVV10 the cell's moment is 1 μB at the upper landing and 3 at the top, so the barrier assumes that the spin changes freely on the way.", "r²SCAN+rVV10": 1.61, "HSE06+rVV10": 1.9, "rev-vdW-DF2": 1.82, "RPBE": 1.72}, {"member": "Pt", "r²SCAN+rVV10": 2.04, "HSE06+rVV10": 2.2, "rev-vdW-DF2": 2.08, "RPBE": 2.02}, {"member": "Au", "note": "The program couldn't confirm that the top is a first-order saddle.", "r²SCAN+rVV10": 0.53, "HSE06+rVV10": 0.43, "rev-vdW-DF2": 0.65, "RPBE": 0.84}, {"member": "Pb", "note": "From above the atom relaxes as far as it does from below, so no barrier was found on the way in. What holds it back is the depth of its minimum. Another drop stopped further out, at a height of 2.4 Å and 0.5 eV higher in r²SCAN+rVV10, and the hop in from there wasn't climbed. In r²SCAN+rVV10 the opening holds the atom 0.5 eV more tightly than the perfect sheet does, so getting away costs more than passing.", "r²SCAN+rVV10": 0.0}, {"member": "Bi", "note": "The top is a crossing of two electronic states, and not a smooth saddle. Other functionals would put that crossing elsewhere, so their single points there are probably too low.", "r²SCAN+rVV10": 1.36, "HSE06+rVV10": 1.4, "rev-vdW-DF2": 1.06, "RPBE": 1.72}]}, {"quantity": "the atom's binding energy in the deepest minimum that was found at the opening with the sheet's atoms in their places, from the free atom (positive where it binds), in eV", "methods_and_checks": ["Plane-wave PAW DFT in our DFT code, on a neutral, free-standing sheet. r²SCAN+rVV10 (in TaS₂ and NbS₂, rev-vdW-DF2) relaxed the minima and paths, which the learned potential PET-MAD-S 1.6 proposed, and the other functionals are single points at its structures. The barriers are unchecked, as we found no measured one for a metal's passage through a known opening. Against related measurements, mostly on supported sheets or bulk crystals, r²SCAN+rVV10 missed two of our marks. Taking a top under the free atom's energy plus 0.3 eV as passable, it gave 4 of 5 reported outcomes (3 of them inferred with DFT's help), but not the only one that was blocked, Au at bilayer silica. For K on graphene it gave a binding 46% (0.46 eV) stronger, and a height just over 7% lower, than those on graphite, against marks of 25% and 7%. It met our marks on 6 bond lengths in graphene's holes (1.2% off on average; 4 are EXAFS fits of N-doped carbon powders) and on adatoms' sites and magnetism (5 of 6 right, but not Co's site). The search can miss a lower path or minimum. A second one, with other random starts and twice the effort, moved 5 of 58 random cases' barriers by over 0.1 eV: one down by 0.4 eV (53%), and four up by 8 to 14%. Another learned potential led DFT to a barrier over 0.1 eV lower in 2 of 27 (by 4 to 5%), and to such a deeper minimum in 1 of 28 (by 7% of its binding). Cells about twice as large moved 10 barriers by 0.05 eV on average (1.5% of their mean, but 45% of the smallest), and their binding energies by up to 7%, though the cases that depend most on the k-mesh weren't among them. In 4 cases VASP, on the same structures, differed by up to 0.02 eV in the barrier (at most 8%) and up to 0.13 eV in the binding energy (29% of that one)."], "members": [{"member": "Li", "r²SCAN+rVV10": 1.96, "HSE06+rVV10": 1.82, "rev-vdW-DF2": 1.94, "RPBE": 1.58}, {"member": "Na", "r²SCAN+rVV10": 1.88, "HSE06+rVV10": 1.69, "rev-vdW-DF2": 1.73, "RPBE": 1.45}, {"member": "Mg", "r²SCAN+rVV10": 0.17, "HSE06+rVV10": 0.2, "rev-vdW-DF2": 0.19, "RPBE": -0.04}, {"member": "Al", "r²SCAN+rVV10": 0.97, "HSE06+rVV10": 0.97, "rev-vdW-DF2": 1.13, "RPBE": 0.44}, {"member": "K", "r²SCAN+rVV10": 2.48, "HSE06+rVV10": 2.31, "rev-vdW-DF2": 2.26, "RPBE": 1.76}, {"member": "Ca", "r²SCAN+rVV10": 2.17, "HSE06+rVV10": 1.65, "rev-vdW-DF2": 1.88, "RPBE": 1.27}, {"member": "Sc", "r²SCAN+rVV10": 2.04, "HSE06+rVV10": 1.61, "rev-vdW-DF2": 1.86, "RPBE": 1.22}, {"member": "Ti", "note": "In r²SCAN+rVV10 a minimum with an atom of the sheet out of its place lies 3.61 eV deeper.", "r²SCAN+rVV10": 1.7, "HSE06+rVV10": 1.56, "rev-vdW-DF2": 1.73, "RPBE": 1.07}, {"member": "V", "r²SCAN+rVV10": 3.05, "HSE06+rVV10": 2.33, "rev-vdW-DF2": 3.33, "RPBE": 2.59}, {"member": "Cr", "note": "In its deepest minimum the guest has opened a bond of the sheet, and pushed one O 1.7 Å from its site. That minimum still counts, as each atom keeps at least half of its bonds.", "r²SCAN+rVV10": 1.44, "HSE06+rVV10": 1.22, "rev-vdW-DF2": 1.41, "RPBE": 0.85}, {"member": "Mn", "note": "In its deepest minimum the guest has opened a bond of the sheet, and pushed one O 1.6 Å from its site. That minimum still counts, as each atom keeps at least half of its bonds.", "r²SCAN+rVV10": 1.13, "HSE06+rVV10": 0.69, "rev-vdW-DF2": 0.88, "RPBE": 0.46}, {"member": "Fe", "note": "In its deepest minimum the guest has opened a bond of the sheet, and pushed one O 1.6 Å from its site. That minimum still counts, as each atom keeps at least half of its bonds.", "r²SCAN+rVV10": 1.36, "HSE06+rVV10": 0.91, "rev-vdW-DF2": 1.08, "RPBE": 0.53}, {"member": "Co", "note": "In its deepest minimum the guest has opened a bond of the sheet, and pushed one O 1.6 Å from its site. That minimum still counts, as each atom keeps at least half of its bonds.", "r²SCAN+rVV10": 1.25, "HSE06+rVV10": 0.73, "rev-vdW-DF2": 1.07, "RPBE": 0.5}, {"member": "Ni", "note": "In its deepest minimum the guest has opened a bond of the sheet, and pushed one O 1.6 Å from its site. That minimum still counts, as each atom keeps at least half of its bonds. The program couldn't confirm that the top is a first-order saddle.", "r²SCAN+rVV10": 1.4, "HSE06+rVV10": 0.79, "rev-vdW-DF2": 1.45, "RPBE": 0.73}, {"member": "Cu", "r²SCAN+rVV10": 0.66, "HSE06+rVV10": 0.25, "rev-vdW-DF2": 0.43, "RPBE": -0.02}, {"member": "Zn", "r²SCAN+rVV10": 0.16, "HSE06+rVV10": 0.17, "rev-vdW-DF2": 0.14, "RPBE": -0.09}, {"member": "Ga", "r²SCAN+rVV10": 1.03, "HSE06+rVV10": 1.04, "rev-vdW-DF2": 1.18, "RPBE": 0.52}, {"member": "Sr", "r²SCAN+rVV10": 2.55, "HSE06+rVV10": 2.06, "rev-vdW-DF2": 2.19, "RPBE": 1.46}, {"member": "Y", "r²SCAN+rVV10": 2.56, "HSE06+rVV10": 2.09, "rev-vdW-DF2": 2.39, "RPBE": 1.61}, {"member": "Zr", "note": "In r²SCAN+rVV10 a minimum with an atom of the sheet out of its place lies 1.34 eV deeper.", "r²SCAN+rVV10": 5.22, "HSE06+rVV10": 5.24, "rev-vdW-DF2": 5.38, "RPBE": 4.63}, {"member": "Nb", "r²SCAN+rVV10": 1.66, "HSE06+rVV10": 1.55, "rev-vdW-DF2": 1.62, "RPBE": 0.78}, {"member": "Mo", "r²SCAN+rVV10": 1.99, "HSE06+rVV10": 1.67, "rev-vdW-DF2": 2.47, "RPBE": 1.52}, {"member": "Ru", "note": "In its deepest minimum the guest has opened a bond of the sheet, and pushed one O 2.0 Å from its site. That minimum still counts, as each atom keeps at least half of its bonds.", "r²SCAN+rVV10": 1.61, "HSE06+rVV10": 1.19, "rev-vdW-DF2": 1.87}, {"member": "Rh", "r²SCAN+rVV10": 1.82, "HSE06+rVV10": 1.65, "rev-vdW-DF2": 2.2, "RPBE": 1.47}, {"member": "Pd", "r²SCAN+rVV10": 1.71, "HSE06+rVV10": 1.33, "rev-vdW-DF2": 1.51, "RPBE": 0.9}, {"member": "Ag", "r²SCAN+rVV10": 0.34, "HSE06+rVV10": 0.22, "rev-vdW-DF2": 0.2, "RPBE": -0.23}, {"member": "Cd", "r²SCAN+rVV10": 0.21, "HSE06+rVV10": 0.2, "rev-vdW-DF2": 0.15, "RPBE": -0.14}, {"member": "In", "r²SCAN+rVV10": 1.21, "HSE06+rVV10": 1.15, "rev-vdW-DF2": 1.23, "RPBE": 0.49}, {"member": "Sn", "r²SCAN+rVV10": 0.62, "HSE06+rVV10": 0.54, "RPBE": -0.12}, {"member": "Sb", "r²SCAN+rVV10": 0.2, "HSE06+rVV10": 0.21, "rev-vdW-DF2": 0.21, "RPBE": -0.1}, {"member": "Cs", "r²SCAN+rVV10": 2.38, "HSE06+rVV10": 2.24, "rev-vdW-DF2": 2.13, "RPBE": 1.5}, {"member": "Hf", "note": "In r²SCAN+rVV10 a minimum with an atom of the sheet out of its place lies 1.31 eV deeper.", "r²SCAN+rVV10": 5.56, "HSE06+rVV10": 5.28, "rev-vdW-DF2": 5.19, "RPBE": 4.51}, {"member": "W", "r²SCAN+rVV10": 0.92, "HSE06+rVV10": 0.91, "rev-vdW-DF2": 1.15, "RPBE": 0.5}, {"member": "Re", "note": "In r²SCAN+rVV10 a minimum with an atom of the sheet out of its place lies 1.6 eV deeper.", "r²SCAN+rVV10": 2.34, "HSE06+rVV10": 1.82, "rev-vdW-DF2": 2.17, "RPBE": 1.3}, {"member": "Ir", "note": "In r²SCAN+rVV10 a minimum with an atom of the sheet out of its place lies 1.85 eV deeper. In its deepest minimum the guest has opened a bond of the sheet, and pushed one O 2.0 Å from its site. That minimum still counts, as each atom keeps at least half of its bonds.", "r²SCAN+rVV10": 2.15, "HSE06+rVV10": 1.87, "rev-vdW-DF2": 2.27, "RPBE": 1.34}, {"member": "Pt", "r²SCAN+rVV10": 2.59, "HSE06+rVV10": 2.34, "rev-vdW-DF2": 2.65, "RPBE": 1.92}, {"member": "Au", "note": "The program couldn't confirm that the top is a first-order saddle.", "r²SCAN+rVV10": 0.66, "HSE06+rVV10": 0.37, "rev-vdW-DF2": 0.57, "RPBE": 0.0}, {"member": "Pb", "r²SCAN+rVV10": 0.92, "HSE06+rVV10": 0.8, "rev-vdW-DF2": 0.92, "RPBE": 0.06}, {"member": "Bi", "note": "The top is a crossing of two electronic states, and not a smooth saddle. Other functionals would put that crossing elsewhere, so their single points there are probably too low.", "r²SCAN+rVV10": 0.22, "HSE06+rVV10": 0.22, "rev-vdW-DF2": 0.22, "RPBE": -0.11}]}]}